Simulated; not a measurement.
{"formula": "C7H12O4", "space_group": "C2", "property": "Bader charges", "method": {"name": "r²SCAN+rVV10, with Bader's analysis of the density", "program": "our DFT code", "known_error": "In our tests on over 100 crystals, our DFT code's and VASP's mean charges of an element differed by 0.01 e in the median, and by about 0.3 e at most, in perchlorates, where our DFT code's match a calculation with all the electrons."}, "notes": ["Sites are numbered by element in the order of the structure's list, and are given only where an element's atoms differ by 0.05 e or more.", "A Bader charge is not an oxidation state: in a salt it's usually smaller, and in an alloy it also counts how the atoms share the space.", "Our own script averages the atoms' charges, and gives any maximum of the density on a bond between two like atoms of a non-metal or metalloid to those atoms.", "The remaining notes are on the crystal's structure and ground state.", "In a crystal of molecules, the gap in r²SCAN+rVV10 was typically 35 to 45% narrower than by G₀W₀ in our tests."], "values": {"mean_charges_e": {"C": 0.44, "H": 0.14, "O": -1.19}, "charges_of_unlike_sites_e": {"C1": -0.01, "C2": 0.38, "C3": -0.04, "C4": 0.04, "C5": 1.63, "C6": 0.52, "C7": 0.57, "H1": 0.02, "H2": 0.06, "H3": 0.0, "H4": 0.01, "H5": 0.03, "H6": 0.08, "H7": 0.03, "H8": 0.04, "H9": 0.05, "H10": 0.07, "H11": 0.63, "H12": 0.63, "O1": -1.13, "O2": -1.24, "O3": -1.19, "O4": -1.19}, "mean_basin_volumes_Å3": {"C": 7.3, "H": 5.7, "O": 15.4}}, "structure": {"cell": {"a": 15.519, "b": 5.363, "c": 9.408, "beta": 105.7}, "sites": [["C", "4c", 0.0609, 0, 0.341], ["C", "4c", 0.0964, 0.2913, 0.1554], ["C", "4c", 0.1231, 0.4771, 0.7077], ["C", "4c", 0.1334, 0.1561, 0.3022], ["C", "4c", 0.1772, 0.9617, 0.1046], ["C", "4c", 0.1993, 0.6293, 0.6805], ["C", "4c", 0.2087, 0.9948, 0.2718], ["H", "4c", 0.0063, 0.1202, 0.3514], ["H", "4c", 0.0239, 0.313, 0.1269], ["H", "4c", 0.033, 0.8632, 0.2545], ["H", "4c", 0.0601, 0.5754, 0.6609], ["H", "4c", 0.0867, 0.9003, 0.4447], ["H", "4c", 0.1288, 0.4688, 0.1489], ["H", "4c", 0.1192, 0.2952, 0.6546], ["H", "4c", 0.1312, 0.4471, 0.8255], ["H", "4c", 0.1611, 0.2905, 0.3899], ["H", "4c", 0.1888, 0.6591, 0.5622], ["H", "4c", 0.1973, 0.8572, 0.8456], ["H", "4c", 0.2484, 0.642, 0.3022], ["O", "4c", 0.1154, 0.1292, 0.0423], ["O", "4c", 0.2028, 0.8027, 0.0334], ["O", "4c", 0.2028, 0.8714, 0.7445], ["O", "4c", 0.215, 0.7641, 0.3445]], "relaxed_in": "r²SCAN+rVV10", "starting_structure": "a measured one from the Crystallography Open Database"}, "ground_state": {"method": "r²SCAN+rVV10", "program": "our DFT code", "energy_above_hull_meV_per_atom": 162, "magnetic_order": "none"}, "notes_on_the_results": {"notes": ["The basins leave out 3% of the cell, where the density is under 0.001 electrons per bohr³.", "The remaining notes are on the crystal's structure and ground state.", "Its volume ends 5% smaller than in the measured structure from which it began. The calculation leaves out thermal and zero-point expansion."]}, "run_times": {"this_property": ["Our DFT code, r²SCAN+rVV10 single point with Bader charges (46 atoms, 120 k-points): 28 s on 16 vCPUs (AMD EPYC)."]}}